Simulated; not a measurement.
{"material": "amorphous SiO₂/largely crystalline HfO₂ with an oxide layer of 75% Ce and 25% V", "family": "dipole layers between amorphous silica and largely crystalline hafnia", "design": {"dopant": "V", "codopant": "Ce", "share": 75}, "added_cations_1e14_per_cm2": {"Ce": 5.44, "V": 1.81}, "method": "Learned potentials made this structure. NEP89 quenched the two films, and PET-MAD relaxed them, and then, with every mass set to 25 u, melted the middle of the stack at 5000 K, held it at 3200 K for 4.5 ps, cooled it to 1400 K in 9 ps and then to 100 K, and relaxed it. r²SCAN at 500 eV (PAW, Γ point, dipole correction) then relaxed it for up to 12 steps, towards 0.12 eV/Å. Atoms tagged 0 stayed where the potentials put them, and those tagged 2 moved as one body. The undoped stacks' and crystalline oxides' values were calculated beforehand in the DFT code, with the same PAW files. A threshold shift is the vacuum step of a blank, which is the same stack with a layer of HfO₂, less this stack's.", "check_against_measurements": "This method missed its check: for six elements, differences between mean shifts were 0.32 V off, where 0.25 was allowed and predicting no change gives 0.44. That supports a large change's direction, and not its size. The other quantities are unchecked. No measured shift was compared for Ce. No measured shift was compared for V.", "limits": "There is no silicon channel, gate metal or fixed charge, and the layer was put at the interface by hand. The potentials have no explicit long-range electrostatics. PET-MAD's energies favour large dipoles more than r²SCAN's do, so it probably exaggerates differences between layers. The slab's free faces can set its gap. The melt's height is fixed by an assumed volume for each oxide, which the added thickness mostly repeats.", "note": "This is one small glass. Its step scatters from glass to glass by 0.6 to 1.2 V, depending on the layer, so only the mean of many is a prediction. A state's shares are as the DFT code divides it among the atoms, and another division would give other shares.", "zero_of_the_shifts": "The blank only adds HfO₂ to HfO₂, which should shift nothing, yet its vacuum step lies 0.26 ± 0.05 V from that of the stack with no layer, for an unknown cause. So the zero of these shifts is unsure by about that much, and those from the blank were mostly more negative than the measured ones.", "threshold_shift_of_all_cells_V": {"mean": -0.461, "standard_error": 0.061, "cells": 122, "mean_from_the_stack_with_no_layer": -0.198}, "r2SCAN": {"vacuum_step_hafnia_less_silica_eV": -0.668, "slab_gap_eV": 1.496, "highest_filled_state_shares": {"Si": 0.0, "O": 0.95, "Hf": 0.04, "Ce": 0.0, "V": 0.0}, "lowest_empty_state_shares": {"Si": 0.0, "O": 0.05, "Hf": 0.0, "Ce": 0.91, "V": 0.04}, "threshold_shift_V": -0.599, "largest_force_left_eV_per_angstrom": 0.083, "dopants": {"Ce": {"effective_coordination_number": 5.74, "oxygen_bond_angstrom": 2.266, "share_of_its_oxygens_on_Si": 0.26, "share_of_its_oxygens_on_Hf": 0.71}, "V": {"effective_coordination_number": 4.16, "oxygen_bond_angstrom": 1.784, "share_of_its_oxygens_on_Si": 0.11, "share_of_its_oxygens_on_Hf": 0.78}}, "Si_O_Si_bridges": 44, "oxygens_on_one_Si": 8, "O_O_bonds": 0}, "structure_from_the_learned_potentials": {"cell_angstrom": [10.5, 10.5, 29.0], "elements": "Si O Si O O O O O O Si O O Si O O O Si O O O Si O O O Si O O O O O Si O Si Si Si Si Si Si O O O O O Si Si O O O Si O O Si O Si Si O O Si O Si O O O O Si O O O O O Si O O O O Hf O O O O Hf O O Hf O Hf Hf O O O O O Hf O Hf O Hf O Hf Hf Hf O Hf O Hf O Hf O Hf O O Hf O O Hf O Hf O O O O O O Hf Hf Hf Hf O O O O Hf O O O O O O O O O Hf O O O O O Ce O V O O O O Ce O O O O O O Ce V Ce O Ce O O Ce", "tags": "1101011001111011100000001111101011110001110010010010100110011011100100011222211212221212111121121112121222112221121122111211122112222222111122121111111111111111111111111", "positions_angstrom": [[7.418, 7.697, 14.163], [10.467, 1.492, 11.302], [9.562, 9.841, 6.329], [0.359, 8.342, 11.982], [8.583, 8.67, 5.721], [0.054, 5.797, 13.386], [1.308, 0.035, 9.489], [3.155, 3.699, 7.884], [9.185, 4.072, 5.624], [2.835, 5.254, 11.266], [4.039, 0.798, 15.087], [1.518, 2.668, 9.613], [7.757, 8.082, 9.559], [2.905, 9.26, 7.617], [2.637, 1.014, 11.526], [5.736, 3.067, 9.89], [2.248, 9.24, 9.148], [1.441, 1.63, 7.32], [7.373, 2.01, 5.804], [2.531, 6.176, 7.334], [7.741, 3.559, 6.255], [5.068, 5.57, 7.614], [2.299, 7.861, 5.393], [6.284, 1.317, 8.075], [1.344, 1.304, 10.485], [10.335, 6.144, 10.695], [8.275, 1.933, 12.789], [3.9, 4.062, 11.648], [5.02, 10.119, 12.048], [8.574, 0.166, 7.346], [6.166, 8.997, 11.889], [7.752, 3.458, 7.911], [3.422, 10.016, 11.736], [6.999, 2.492, 9.02], [5.411, 3.513, 11.416], [9.081, 2.332, 11.461], [7.122, 0.737, 6.819], [2.515, 6.272, 5.716], [0.587, 4.054, 7.339], [9.401, 3.929, 11.741], [5.532, 2.5, 12.658], [3.303, 5.591, 9.735], [2.121, 0.061, 5.416], [1.067, 1.28, 5.751], [6.79, 6.312, 11.706], [4.037, 5.784, 5.239], [10.129, 0.573, 5.416], [1.345, 7.942, 9.47], [3.575, 5.255, 8.168], [0.416, 9.106, 6.841], [6.44, 4.739, 11.724], [7.108, 8.424, 6.42], [9.327, 8.394, 9.719], [5.492, 5.781, 6.053], [1.964, 9.177, 6.29], [6.934, 9.185, 10.452], [4.202, 4.552, 20.049], [1.657, 3.068, 8.056], [7.347, 8.009, 7.979], [0.028, 5.094, 11.925], [7.487, 6.633, 10.279], [6.373, 9.893, 6.26], [2.746, 6.522, 12.236], [1.482, 4.385, 11.614], [0.095, 7.738, 10.505], [0.985, 2.749, 5.042], [1.237, 5.369, 5.168], [8.158, 2.138, 10.111], [6.233, 7.219, 5.787], [6.572, 4.59, 5.727], [0.334, 4.105, 5.739], [5.613, 7.432, 11.857], [5.453, 9.743, 17.924], [2.425, 8.271, 22.138], [0.662, 3.338, 23.953], [4.174, 7.157, 22.425], [5.919, 5.751, 21.939], [0.572, 1.735, 20.243], [4.302, 1.808, 20.216], [7.678, 0.531, 23.89], [5.99, 0.401, 19.789], [4.17, 3.342, 23.951], [0.668, 0.529, 23.896], [4.167, 1.906, 22.426], [6.953, 5.109, 16.218], [0.674, 7.155, 22.431], [9.534, 5.996, 19.648], [7.666, 3.34, 23.949], [7.041, 10.029, 15.986], [7.633, 9.709, 19.496], [2.554, 9.458, 17.905], [9.411, 10.043, 17.683], [9.416, 4.49, 23.526], [4.515, 4.499, 16.909], [5.852, 5.846, 19.813], [2.412, 0.494, 21.941], [9.337, 0.556, 19.604], [3.791, 6.575, 15.722], [7.618, 3.409, 17.391], [2.416, 4.489, 23.526], [2.553, 5.202, 16.588], [5.918, 3.022, 22.131], [4.078, 8.243, 18.634], [4.166, 5.781, 23.892], [0.664, 1.904, 22.424], [4.18, 8.59, 23.953], [2.272, 0.589, 16.14], [0.449, 4.4, 19.595], [5.919, 4.491, 23.52], [7.673, 8.59, 23.951], [5.924, 8.274, 22.13], [5.537, 0.765, 16.444], [2.612, 4.191, 14.822], [9.417, 5.75, 21.945], [2.337, 5.452, 19.848], [1.632, 1.7, 14.667], [9.427, 9.742, 23.522], [9.427, 8.272, 22.138], [8.852, 4.92, 18.044], [8.636, 7.691, 15.238], [5.764, 7.146, 18.246], [0.678, 8.587, 23.958], [1.032, 6.552, 15.879], [4.498, 3.17, 18.569], [0.507, 8.829, 17.668], [7.669, 1.906, 22.42], [5.926, 9.739, 23.521], [7.701, 6.66, 20.265], [4.199, 9.673, 20.059], [5.921, 0.498, 21.939], [7.665, 5.783, 23.898], [7.674, 7.157, 22.425], [4.17, 0.531, 23.894], [2.415, 3.018, 22.141], [9.422, 0.497, 21.935], [2.41, 5.746, 21.943], [1.213, 1.574, 17.706], [9.676, 7.322, 17.998], [4.118, 7.017, 20.304], [6.379, 4.186, 18.819], [0.668, 5.779, 23.903], [2.425, 9.74, 23.526], [7.668, 1.579, 20.36], [9.416, 3.024, 22.133], [2.607, 6.628, 18.229], [3.417, 9.306, 10.267], [5.283, 4.756, 14.255], [9.588, 5.722, 15.94], [3.738, 1.452, 17.545], [0.465, 3.085, 18.236], [1.129, 9.459, 15.821], [6.227, 1.787, 18.17], [0.532, 9.715, 19.552], [0.586, 4.044, 16.858], [1.54, 7.657, 13.662], [6.126, 7.326, 15.08], [0.748, 6.845, 20.311], [2.744, 9.298, 12.997], [7.689, 6.444, 13.08], [6.582, 2.391, 15.765], [8.843, 3.693, 15.514], [7.526, 8.715, 17.442], [5.363, 5.719, 15.602], [7.296, 3.406, 14.0], [2.492, 3.874, 18.377], [2.378, 0.485, 19.645], [9.303, 2.347, 18.284], [7.161, 8.994, 13.192], [3.193, 2.649, 13.725]]}, "structure_after_r2SCAN": {"cell_angstrom": [10.5, 10.5, 29.0], "elements": "Si O Si O O O O O O Si O O Si O O O Si O O O Si O O O Si O O O O O Si O Si Si Si Si Si Si O O O O O Si Si O O O Si O O Si O Si Si O O Si O Si O O O O Si O O O O O Si O O O O Hf O O O O Hf O O Hf O Hf Hf O O O O O Hf O Hf O Hf O Hf Hf Hf O Hf O Hf O Hf O Hf O O Hf O O Hf O Hf O O O O O O Hf Hf Hf Hf O O O O Hf O O O O O O O O O Hf O O O O O Ce O V O O O O Ce O O O O O O Ce V Ce O Ce O O Ce", "tags": "1101011001111011100000001111101011110001110010010010100110011011100100011222211212221212111121121112121222112221121122111211122112222222111122121111111111111111111111111", "positions_angstrom": [[7.984, 7.864, 13.877], [10.553, 1.404, 11.282], [9.562, 9.841, 6.329], [0.288, 8.415, 11.863], [8.583, 8.67, 5.721], [0.05, 5.617, 13.33], [1.377, -0.004, 9.48], [3.155, 3.699, 7.884], [9.185, 4.072, 5.624], [2.907, 5.363, 11.258], [4.438, 0.713, 14.666], [1.498, 2.667, 9.603], [7.876, 8.149, 9.478], [2.905, 9.26, 7.617], [2.806, 1.071, 11.374], [5.804, 3.118, 9.846], [2.33, 9.216, 9.145], [1.441, 1.63, 7.32], [7.373, 2.01, 5.804], [2.531, 6.176, 7.334], [7.741, 3.559, 6.255], [5.068, 5.57, 7.614], [2.299, 7.861, 5.393], [6.284, 1.317, 8.075], [1.421, 1.28, 10.44], [10.409, 6.134, 10.654], [8.337, 1.923, 12.68], [4.062, 4.24, 11.604], [5.193, 10.208, 11.937], [8.574, 0.166, 7.346], [6.366, 9.11, 11.771], [7.752, 3.458, 7.911], [3.595, 10.063, 11.626], [7.036, 2.471, 8.997], [5.55, 3.671, 11.335], [9.169, 2.252, 11.358], [7.122, 0.737, 6.819], [2.515, 6.272, 5.716], [0.587, 4.054, 7.339], [9.513, 3.855, 11.588], [5.7, 2.669, 12.574], [3.333, 5.651, 9.71], [2.121, 0.061, 5.416], [1.067, 1.28, 5.751], [6.947, 6.423, 11.598], [4.037, 5.784, 5.239], [10.129, 0.573, 5.416], [1.469, 7.9, 9.472], [3.575, 5.255, 8.168], [0.416, 9.106, 6.841], [6.626, 4.85, 11.578], [7.108, 8.424, 6.42], [9.458, 8.389, 9.541], [5.492, 5.781, 6.053], [1.964, 9.177, 6.29], [7.08, 9.295, 10.318], [4.722, 4.533, 19.588], [1.657, 3.068, 8.056], [7.347, 8.009, 7.979], [0.124, 5.031, 11.83], [7.602, 6.707, 10.167], [6.373, 9.893, 6.26], [2.726, 6.637, 12.184], [1.611, 4.396, 11.552], [0.157, 7.724, 10.415], [0.985, 2.749, 5.042], [1.237, 5.369, 5.168], [8.23, 2.056, 10.026], [6.233, 7.219, 5.787], [6.572, 4.59, 5.727], [0.334, 4.105, 5.739], [5.789, 7.551, 11.808], [5.975, 9.674, 17.344], [2.967, 8.272, 21.631], [1.204, 3.338, 23.446], [4.716, 7.158, 21.918], [6.461, 5.752, 21.432], [1.105, 1.721, 19.739], [4.834, 1.795, 19.723], [8.22, 0.532, 23.383], [6.531, 0.353, 19.306], [4.712, 3.342, 23.444], [1.21, 0.53, 23.389], [4.709, 1.907, 21.919], [7.622, 5.18, 15.824], [1.216, 7.155, 21.924], [10.049, 5.923, 19.232], [8.208, 3.341, 23.442], [7.707, 10.251, 15.585], [8.152, 9.677, 19.027], [3.087, 9.441, 17.38], [10.025, 9.903, 17.298], [9.958, 4.491, 23.019], [5.07, 4.659, 16.551], [6.386, 5.814, 19.325], [2.954, 0.495, 21.434], [9.896, 0.486, 19.162], [4.421, 6.918, 15.738], [8.148, 3.273, 17.017], [2.958, 4.49, 23.019], [3.082, 5.286, 16.184], [6.46, 3.023, 21.624], [4.62, 8.164, 18.023], [4.708, 5.782, 23.385], [1.206, 1.905, 21.917], [4.722, 8.59, 23.446], [2.747, 0.478, 15.782], [1.02, 4.352, 19.185], [6.461, 4.492, 23.013], [8.215, 8.591, 23.444], [6.466, 8.275, 21.622], [6.021, 0.748, 15.963], [3.17, 4.278, 14.48], [9.959, 5.751, 21.438], [2.859, 5.438, 19.391], [1.977, 1.694, 14.441], [9.969, 9.743, 23.015], [9.969, 8.273, 21.63], [9.396, 4.749, 17.71], [9.377, 7.84, 14.702], [6.327, 7.053, 17.709], [1.22, 8.588, 23.451], [1.526, 6.578, 15.511], [5.015, 3.16, 18.114], [1.088, 8.632, 17.351], [8.211, 1.907, 21.913], [6.468, 9.74, 23.014], [8.223, 6.636, 19.77], [4.753, 9.634, 19.482], [6.463, 0.498, 21.432], [8.207, 5.784, 23.391], [8.216, 7.158, 21.918], [4.712, 0.532, 23.387], [2.957, 3.019, 21.634], [9.964, 0.498, 21.428], [2.952, 5.747, 21.436], [1.756, 1.565, 17.289], [10.141, 7.194, 17.543], [4.671, 7.009, 19.758], [6.892, 4.126, 18.369], [1.21, 5.78, 23.396], [2.967, 9.741, 23.019], [8.225, 1.562, 19.849], [9.958, 3.025, 21.626], [2.953, 6.708, 17.828], [3.562, 9.316, 10.187], [5.77, 5.253, 14.051], [10.023, 5.608, 15.616], [4.253, 1.444, 17.081], [0.962, 3.047, 17.817], [1.524, 9.352, 15.441], [6.746, 1.703, 17.714], [1.134, 9.646, 19.149], [1.103, 4.038, 16.445], [1.469, 7.904, 13.582], [6.868, 7.596, 15.039], [1.248, 6.841, 19.816], [2.854, 9.427, 12.874], [7.985, 6.557, 12.849], [6.799, 2.575, 15.421], [9.281, 3.519, 15.206], [8.099, 8.752, 16.939], [5.927, 5.984, 15.504], [7.64, 3.624, 13.775], [3.045, 3.917, 17.87], [2.955, 0.454, 19.175], [9.842, 2.224, 17.808], [7.502, 9.124, 12.942], [3.473, 2.581, 13.427]]}, "run_times": ["melt and quench of 2 cells with the learned potential PET-MAD, 64 runs (169 atoms): 2,076 to 7,426 s each on 4 vCPUs (AMD EPYC, Intel Xeon).", "r²SCAN relaxation, 126 runs (169 atoms): 527 to 4,284 s each on 16 vCPUs (AMD EPYC, Intel Xeon).", "HSE06 single point, 4 runs (169 atoms): 1,064 to 1,341 s each on 16 vCPUs (AMD EPYC, Intel Xeon).", "r²SCAN relaxation, with no result as it passed its time limit: 21,604 s on 16 vCPUs (Intel Xeon)."]}